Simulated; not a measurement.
{"formula": "MoSe2", "space_group": "P6_3/mmc", "property": "dielectric response", "method": {"name": "r²SCAN perturbation theory for the field, and r²SCAN+rVV10 finite displacements for the vibrations, at 0 K", "program": "dft", "known_error": "In our tests against measurements, in r²SCAN, electronic permittivities over 5, in transition metals' compounds, were typically 16% too high (12 crystals), and static ones under 20 in those compounds were 13% off (10, mostly measured at room temperature)."}, "notes": ["In our tests on crystals that have gaps under 1.5 eV and no Pb or Bi, the electronic permittivity was up to 40% off.", "The indices and the reflectance, at normal incidence, hold well below the gap and above the vibrations, and the polarisability is by Clausius and Mossotti's relation. A single permittivity is a mean over directions, and the single index and the reflectance follow from the mean electronic permittivity. The principal indices are listed lowest first, and the birefringence is their spread.", "Tensors have x along a and y in the plane of a and b, and a Born tensor is that of the atom at its site's listed position, with a row for each direction of the field.", "The listed frequencies are harmonic, at Γ and transverse, with each degenerate set given once. Stability away from Γ wasn't calculated."], "caution": "The crystal's structure or ground state is in some doubt; see the notes after the results.", "values": {"static_permittivity": 13.2, "electronic_permittivity": 12.9, "ionic_permittivity": 0.3, "refractive_index": 3.59, "principal_refractive_indices": [2.601, 3.996, 3.996], "birefringence": 1.395, "reflectance_below_the_gap": 0.319, "electronic_polarisability_Å3_per_formula_unit": 11.8, "static_permittivity_tensor": [[16.4, 0, 0], [0, 16.4, 0], [0, 0, 6.83]], "electronic_permittivity_tensor": [[16.0, 0, 0], [0, 16.0, 0], [0, 0, 6.77]], "born_charges_e": [{"site": "Mo", "mean": -1.34, "tensor": [[-1.62, 0, 0], [0, -1.62, 0], [0, 0, -0.78]]}, {"site": "Se", "mean": 0.67, "tensor": [[0.81, 0, 0], [0, 0.81, 0], [0, 0, 0.39]]}], "infrared_active_frequencies_cm-1": [287, 352], "permittivity_that_each_adds": [0.28, 0.02], "other_optical_frequencies_cm-1": [25, 44, 168, 170, 243, 248, 287, 355], "highest_polar_longitudinal_frequency_cm-1": 354}, "measured": ["Measured: electronic permittivity 17.1 (2H, in the basal plane, infrared reflectivity).", "Measured on MoSe2 (2H, P63/mmc): highest zone-centre phonon 353 cm⁻¹ (few layers, film, 2 layers, 300 K, confocal Raman).", "Measured on MoSe2 (monolayer, P63/mmc): highest zone-centre phonon 355.1 cm⁻¹ (monolayer, 4 K, near-resonant Raman).", "Measured on MoSe2 (bilayer, P63/mmc): highest zone-centre phonon 354 cm⁻¹ (few layers, 2 layers, 4 K, near-resonant Raman).", "Measured: refractive index 4.22.", "Measured: refractive index 4.8 (2H, at 630 nm, Kramers-Kronig reflectivity).", "Measured: size of the birefringence 1.44 (layered, uniaxial, at 1550 nm, optically negative, spectroscopic ellipsometry).", "Measured: static permittivity 17.8 (2H, in the basal plane, infrared reflectivity)."], "structure": {"cell": {"a": 3.305, "c": 13.092}, "sites": [["Mo", "2c", "1/3", "2/3", 0.25], ["Se", "4f", "1/3", "2/3", 0.6234]], "relaxed_in": "r²SCAN+rVV10", "starting_structure": "a calculated one from the Materials Project"}, "ground_state": {"method": "r²SCAN+rVV10", "program": "dft", "energy_above_hull_meV_per_atom": 0, "magnetic_order": "none"}, "notes_on_the_results": {"notes": ["Of the 0.30 that the ions add to the mean permittivity, 0.28 comes from the vibration at 287 cm⁻¹ (kinetic energy 62% Mo and 38% Se). The polar vibrations' mean frequency, weighted by what each adds and taken over inverse squares, is 290 cm⁻¹.", "The lowest optical vibration's kinetic energy is 62% Se and 38% Mo, and the highest one's 62% Mo and 38% Se.", "The structure's symmetry forbids piezoelectricity.", "The remaining notes are on the crystal's structure and ground state.", "At its size, the gap in r²SCAN+rVV10 is typically 20 to 40% too narrow, by our tests, and can be under half the real one."]}, "run_times": {"this_property": ["r²SCAN+rVV10 finite-difference Γ-point phonons with their ground state (6 atoms, 300 k-points): 34 s on 16 vCPUs (Intel Xeon).", "r²SCAN DFPT permittivity and Born charges with their ground state (6 atoms, 300 k-points, 400-point k-mesh for the field's response in a reduced basis): 2.1 min on 16 vCPUs (Intel Xeon).", "Together these used 43 vCPU-minutes."]}}